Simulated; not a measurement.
{"formula": "BaCaZnP2", "space_group": "Cmc2_1", "property": "piezoelectric response", "method": {"name": "r²SCAN+rVV10, from the Berry phases and stresses of strained cells, the Born charges and the vibrations at Γ, at 0 K, with the response to a field in r²SCAN", "program": "our DFT code", "known_error": "In our tests of r²SCAN on three crystals like wurtzite, d₃₃ was 2 to 20% from the measured one, and a soft crystal's coefficients, or those whose electrons' and atoms' parts largely cancel, can be much further off."}, "notes": ["The coefficients are the independent ones of one domain, in Voigt's notation, with x along a and y in the plane of a and b. e is for a held strain, and d for a free crystal. Both change sign in the inverted crystal."], "caution": "The crystal's structure or ground state is in some doubt; see the notes after the results.", "values": {"largest_longitudinal_e_C_per_m2": 1.12, "largest_longitudinal_d_pC_per_N": 24.0, "largest_shear_d_pC_per_N": 32.1, "size_of_hydrostatic_d_pC_per_N": 7.5, "largest_longitudinal_g_mV_m_per_N": 126, "largest_thickness_coupling_k2_percent": 10.4, "largest_shear_thickness_coupling_k2_percent": 14.6, "largest_clamped_film_e31f_C_per_m2": 1.26, "largest_harvesting_figure_GPa": 9.3, "e_C_per_m2": {"e15": 0.18, "e24": 0.37, "e31": 0.22, "e32": 0.69, "e33": -1.12}, "d_pC_per_N": {"d15": 4.6, "d24": 13.5, "d31": 2.6, "d32": 13.9, "d33": -24.0}, "elastic_constants_GPa": {"C11": 120, "C12": 41.5, "C13": 27.9, "C22": 104, "C23": 35.8, "C33": 70.5, "C44": 27.7, "C55": 39.2, "C66": 49.7}}, "structure": {"cell": {"a": 4.205, "b": 16.826, "c": 6.932}, "sites": [["Ba", "4a", 0, 0.2021, 0], ["Ca", "4a", 0, 0.0251, 0.2988], ["Zn", "4a", 0, 0.4114, 0.1404], ["P", "4a", 0, 0.1563, 0.5543], ["P", "4a", 0, 0.446, 0.5078]], "relaxed_in": "r²SCAN+rVV10", "starting_structure": "a calculated one from the Open Quantum Materials Database"}, "ground_state": {"method": "r²SCAN+rVV10", "program": "our DFT code", "energy_above_hull_meV_per_atom": 0, "magnetic_order": "none"}, "repeats": [{"of": "piezoelectricity", "report": ["Piezoelectricity: no result. In r²SCAN+rVV10 the least direct gap is only 0.97 eV, and under 1 eV VASP's response needs more k-points than we give it time for."]}], "notes_on_the_results": {"notes": ["The longitudinal e is largest in size along c, at −1.12 C/m². Of that, −0.16 comes from the electrons with the atoms held, and −0.96 from the atoms' shifts, to which the vibration at 214 cm⁻¹ (75% P and 16% Ca, by kinetic energy) gives −0.62.", "A plate's most nearly longitudinal thickness vibration has a coupling k² of up to 10.4%, with the plate's normal along c. Along it, the static permittivity with the cell held is 17.4, and the stiffness against stretching is 70 GPa. A shear thickness vibration's k² is up to 14.6%, with the normal along (x, y, z) = (0.00, 0.52, 0.86). Its motion is along (x, y, z) = (0.00, 0.79, −0.61), with an e of 0.81 C/m² in size and a stiffness at zero field of 24.9 GPa. The static permittivity along that normal is 17.6.", "In a film that its substrate holds in the plane, the transverse coefficient e₃₁,f, which is the charge on its faces for a stretch in the plane, is up to 1.26 C/m² in size, with the film's normal along c. With that normal, e₃₁,f is +1.26 C/m² for a stretch along (x, y, z) = (0.00, 1.00, 0.00), against +0.66 for one across that. Of the +1.26, +0.13 comes from the electrons with the atoms held, and +1.13 from the atoms' shifts, to which the vibration at 214 cm⁻¹ (75% P and 16% Ca, by kinetic energy) gives +0.65. The harvesting figure e₃₁,f²/ε is up to 9.3 GPa, with the normal along c, where the film's relative permittivity is 19.4.", "In size, the largest longitudinal d is 24.0 pC/N, along c. The largest voltage coefficient g of a plate with electrodes on its faces, which is d over the free crystal's permittivity, both along its normal, is 126 mV m/N, along c. The largest shear coefficient of any cut is 32.1 pC/N in size, with the field along (x, y, z) = (0.00, 0.54, 0.84), and the shear in a plane that contains the field. The hydrostatic coefficient, which is the polarisation that an equal pressure on all sides gives, is 7.5 pC/N in size. For a field along the polar axis, in whichever sense gives the larger result, the least of the three principal strain coefficients is −13.9 pC/N.", "The remaining notes are on the crystal's structure and ground state.", "At its size, the gap in r²SCAN+rVV10 is typically 20 to 40% too narrow, by our tests, and can be under half the real one."]}, "run_times": {"this_property": ["Our DFT code, r²SCAN+rVV10 finite-difference Γ-point phonons with their ground state (10 atoms, 135 k-points): 89 s on 16 vCPUs (AMD EPYC).", "Our DFT code, r²SCAN DFPT permittivity and Born charges with their ground state (10 atoms, 135 k-points, further k-points of its own for the field's response): 64 s on 16 vCPUs (AMD EPYC).", "Our DFT code, r²SCAN+rVV10 single point with Berry-phase polarisation, 7 runs (10 atoms, 847 k-points): 27 to 53 s each on 16 vCPUs, summing to 4.5 min.", "Together these used 1.9 vCPU-hours."]}}